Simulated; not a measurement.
{"formula": "CuGaAlO4", "space_group": "P4_122", "property": "refractive index and optical absorption", "method": {"name": "r²SCAN by independent particles, moved to HSE06's gap, without excitons, local fields, phonons or spin–orbit coupling", "program": "dft", "known_error": "We have no test on magnets, and in our tests on 54 other crystals with direct gaps over 1.2 eV, it missed the refractive index measured below the gap by 3% on average."}, "notes": ["The onsets share the error of HSE06's gap. In our tests on nine magnetic oxides of copper, HSE06's gap was always wider than the measured one, by 1.4 eV on average.", "The remaining notes are on the crystal's structure and ground state.", "r²SCAN can choose the wrong magnetic order, or give one to a crystal that really has none."], "caution": "Some of these results are doubtful; see the notes after them.", "structure": {"cell": {"a": 5.679, "c": 8.469}, "sites": [["Cu", "4a", 0, 0.2426, 0], ["Ga", "4c", 0.256, 0.256, 0.375], ["Al", "4b", 0.5, 0.2455, 0], ["O", "8d", 0.0217, 0.2653, 0.7357], ["O", "8d", 0.2646, 0.4823, 0.985]], "relaxed_in": "r²SCAN", "starting_structure": "a calculated one from the Open Quantum Materials Database"}, "values": {"refractive_index_at_long_wavelengths": 1.87, "electronic_permittivity": 3.5, "refractive_index_at_589_nm": 1.9, "refractive_index_at_589_nm_by_polarisation": {"across c": 1.96, "along c": 1.8}, "birefringence_at_long_wavelengths": 0.133, "birefringence_at_589_nm": 0.156, "abbe_number": 33, "onset_of_direct_absorption_at_1_per_μm_eV": 3.84, "onset_above_band_gap_eV": 0.02, "onset_of_direct_absorption_at_10_per_μm_eV": 4.66, "direct_absorption_at_589_nm_per_μm": 0, "efficiency_of_an_ideal_solar_cell_0.5_μm_thick_by_direct_absorption_percent": 0.1}, "ground_state": {"method": "r²SCAN", "program": "dft", "energy_above_hull_meV_per_atom": 30, "magnetic_order": "antiferromagnetic"}, "notes_on_the_results": {"notes": ["Every transition is moved up by 2.75 eV, which makes the least direct gap 3.84 eV, as in HSE06. That is also its band gap, to within 0.02 eV.", "The transition across r²SCAN's least direct gap is forbidden or nearly so: its Kane energy 2|p|²/m is under 0.01 eV. No transition at that point up to 3.0 eV higher has a mean Kane energy of 1 eV.", "Up to 11 eV, the mean ε₂, smoothed by 0.1 eV, has peaks of 4.5 at 4.8 eV, 0.63 at 5.3 eV, 0.71 at 6.0 eV and 2.9 at 6.8 eV.", "The shift exceeds the gap that it corrects, so the strength of the absorption near the edge is uncertain. Where that absorption is strong, the index is uncertain too, even at long wavelengths. In a magnet one shift for all transitions is crude, and those within an ion's own shell, which colour many such crystals, are missing.", "The remaining notes are on the crystal's structure and ground state.", "Without a U, the gap in r²SCAN of a compound with moments on an open d shell can be several times too narrow."]}, "run_times": {"this_property": ["HSE06 single point with band energies (56 atoms, 8 k-points, bands at 4 k-points, spin-polarised): 87 s on 32 vCPUs (AMD EPYC).", "r²SCAN single point with independent-particle optics (56 atoms, 96 k-points, 48-point k-mesh for the optics, 370 bands, k·p interpolation between the k-points, spin-polarised): 2.6 min on 16 vCPUs (AMD EPYC).", "r²SCAN single point with independent-particle optics (56 atoms, 96 k-points, 1 k-point for the optics, 67 empty bands, spin-polarised): 84 s on 16 vCPUs (AMD EPYC).", "Together these used 1.8 vCPU-hours."]}}